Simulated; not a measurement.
{"title": "On FeCl₂(10-14), one Fe atom takes 2 NH₃", "sort": "ligand addition", "process": "A model of a step in thermal atomic layer etching. Materials and reagents are varied systematically, so this pair needn't be a known or workable etch.", "surface": "FeCl₂(10-14). The reacting atom is one of the top Fe atoms, chosen for its low coordination. It starts with 5 Cl as neighbours, of which no Cl is terminal.", "notation": "Each energy is that of its equation's right side less the left, so it's negative where energy is released. What isn't in square brackets is a gas.", "series": [{"series": "On chlorides, heavier halides and chlorinated surfaces, a metal atom takes 2 NH₃", "what_changes": "the surface", "here": "FeCl₂(10-14)"}, {"series": "On the (10-14) face of a dichloride of the CdCl₂ type, a metal atom takes 2 NH₃", "what_changes": "the compound", "here": "FeCl₂"}, {"series": "On FeCl₂(10-14), one Fe atom takes 2 of a neutral base", "what_changes": "the ligand", "here": "NH₃"}, {"series": "On FeCl₂(10-14), one Fe atom takes one NH₃ after another", "what_changes": "their number", "here": 2}], "method": {"slab": "The slab was cut from the crystal, at r²SCAN+rVV10's lattice, as a stoichiometric and nonpolar one whose ending the learned potential PET-MAD chose. Both its sides were relaxed in r²SCAN+rVV10 before its lowest atoms were held. Its ions start in high spin, all parallel. The searches for lower electronic states keep that order, and no Hubbard U is used. For this record DFT relaxed all but the 18 held atoms of the slab's 72 (Fe₂₄Cl₄₈), in a periodic cell of 12.71 by 12.71 Å at 68° (1.50 nm²) that is 27.5 Å high.", "dft": "Plane-wave PAW DFT in our DFT code, with a cutoff of 570 eV (around which the plane waves fade out), the Γ point alone, Gaussian smearing of 0.02 eV and a dipole correction. Each gas is one molecule in a box, at the same cutoff. Structures were converged on r²SCAN+rVV10's own forces, to 0.03 eV/Å unless a doubt says otherwise, by our optimiser, in which a learned potential only chooses the next point. Each energy is then a single point with a search for lower electronic states, magnetic ones included. The values in HSE06-D3(BJ), rev-vdW-DF2 and RPBE are such single points on r²SCAN+rVV10's structures, and not those methods' own minima or saddles. RPBE has no dispersion term, so can put a state that dispersion binds, as it does a large adsorbed molecule, far too high.", "search": "Each changed surface was searched with the potential PET-MAD-S 1.6, learned from r²SCAN without spin, with D3(BJ) added, in 144 to 480 relaxations from random starts, short hot dynamics, ligands placed anew and hops of anions. That potential was shown Mg in place of Fe, and Zn for the reacting atom. The lowest forms were then annealed and ranked again by a second learned potential, for further starts. Only forms in which every ligand is whole and bonded to the reacting atom, and no other metal atom has moved by over 1.6 Å, were counted. Those counts include a deeper search, from new starts and with more moves of anions, for the surface with 2 NH₃ on its Fe atom and the surface without its Fe atom and 2 Cl. The vacancy was also searched without the limit on moves, which gained 0.1 eV at most. Molecules' shapes and spins were searched with the learned potential OrbMol-v2. DFT relaxed the lowest one or few of each, and its own lowest is given. A lower form may exist.", "crystal": "The bulk crystal is FeCl₂ in the space group C2/m, relaxed in r²SCAN+rVV10, with a 7×7×7 mesh of k-points. It starts as a ferromagnet, and its largest moment in μB ends at 3.7 in HSE06-D3(BJ), 3.6 in RPBE, 3.5 in rev-vdW-DF2 and 3.6 in r²SCAN+rVV10."}, "known_errors": ["This sort of step hasn't been checked against measurements on surfaces.", "A search with twice the effort and another seed led DFT to a form of one of the changed surfaces over 0.1 eV lower in 11 of 46 repeated cases (by up to 1.33 eV). Those repeats were made without any deeper search. On halides, slabs with 1.5 to 2.1 times the atoms changed 12 cases' energies by 0.076 eV on average (2.1% of their mean size), and by at most 0.22. VASP, on the same structures and where it found the same total moments, changed 26 cases' energies by 0.035 eV on average (1.3% of their mean size), and by at most 0.18. A finer k-mesh changed 24 cases' energies by 0.007 eV on average (0.2% of their mean size), and by at most 0.08.", "With two or more ligands on the atom, one search alone can miss a far lower form. ", "Molecules and crystals passed our check of the changes between like cases, against measured or tabulated enthalpies, which include the vibrations that these energies lack. r²SCAN+rVV10's mean errors, with their shares of the enthalpies' mean size, were 0.17 eV (5%) for 19 sublimations of halides, 0.10 eV (9%) for 13 gaseous dimers and adducts, 0.31 eV (33%) for 9 gas reactions that each exchange two to four F for Cl (half of it from InF₃ alone) and 0.33 eV (35%) for 4 reactions that form gaseous acetylacetonates. In the first two groups its values mostly lie above the enthalpies. On r²SCAN+rVV10's structures the four shares were 4, 8, 50 and 52% in HSE06-D3(BJ); 11, 10, 39 and 46% in rev-vdW-DF2; 43, 42, 41 and 53% in RPBE; 4, 5, 35 and 24% in ωB97M-V.", "Energies are electronic ones, extrapolated to no smearing, with no zero-point, thermal or entropy terms and no spin–orbit coupling. They hold for this slab and coverage, and the slab's size wasn't varied for this case.", "These are differences between minima. No barrier was calculated, nor any decomposition of the ligands, and each gas is the one written molecule, though some would condense or form larger ones."], "doubts": ["Some of these results are doubtful; see the notes after them."], "values": [{"quantity": "energy to take up the last ligand", "definition": "[the surface with 1 NH₃ on its Fe atom] + NH₃ → [the surface with 2 NH₃ on its Fe atom]", "eV": {"r²SCAN+rVV10": -0.8, "HSE06-D3(BJ)": -0.71, "rev-vdW-DF2": -0.77, "RPBE": -0.3}, "agreement": "The 3 methods with dispersion agree on the sign, and span 0.09 eV, or 11% of r²SCAN+rVV10's value. RPBE, without dispersion, has the same sign as r²SCAN+rVV10."}, {"quantity": "energy for the atom to leave with its ligands", "definition": "[the surface with 2 NH₃ on its Fe atom] → [the surface without its Fe atom and 2 Cl] + FeCl₂(NH₃)₂", "eV": {"r²SCAN+rVV10": 2.12, "HSE06-D3(BJ)": 3.21, "rev-vdW-DF2": 1.3, "RPBE": -0.38}, "agreement": "The 3 methods with dispersion agree on the sign, and span 1.91 eV, or 90% of r²SCAN+rVV10's value. RPBE, without dispersion, has the opposite sign to r²SCAN+rVV10."}, {"quantity": "energy for the atom to leave as its plain halide", "definition": "[the starting surface] → [the surface without its Fe atom and 2 Cl] + FeCl₂", "eV": {"r²SCAN+rVV10": 2.41, "HSE06-D3(BJ)": 3.52, "rev-vdW-DF2": 1.51, "RPBE": 0.19}, "agreement": "The 3 methods with dispersion agree on the sign, and span 2.01 eV, or 83% of r²SCAN+rVV10's value. RPBE, without dispersion, has the same sign as r²SCAN+rVV10."}, {"quantity": "energy of the whole removal from this site", "definition": "[the starting surface] + 2 NH₃ → [the surface without its Fe atom and 2 Cl] + FeCl₂(NH₃)₂", "eV": {"r²SCAN+rVV10": 0.23, "HSE06-D3(BJ)": 1.46, "rev-vdW-DF2": -0.42, "RPBE": -1.26}, "agreement": "The 3 methods with dispersion disagree on the sign, and span 1.88 eV, at least twice the size of r²SCAN+rVV10's value. RPBE, without dispersion, has the opposite sign to r²SCAN+rVV10."}, {"quantity": "energy of the whole removal from the bulk crystal", "definition": "[one Fe atom's share of the bulk crystal] + 2 NH₃ → FeCl₂(NH₃)₂", "eV": {"r²SCAN+rVV10": -0.02, "HSE06-D3(BJ)": 0.17, "rev-vdW-DF2": -0.05, "RPBE": -0.77}, "agreement": "The 3 methods with dispersion disagree on the sign, and span 0.22 eV."}], "notes": ["With 2 NH₃, a form with a ligand on a neighbouring atom may lie lower.", "With 2 NH₃, 1 of the surface's own Cl has gone to a new site, and that state's energy includes this, on which the methods can differ much.", "In RPBE and rev-vdW-DF2 a slab has next to no gap where r²SCAN+rVV10 gives it one, so those values are less sure.", "HSE06-D3(BJ)'s values are less sure, since the program warned of the starting surface, the surface with 1 NH₃ on its Fe atom, the surface with 2 NH₃ on its Fe atom and the surface without its Fe atom and 2 Cl (dispersion reference change).", "D3's coefficients for Fe switch near these structures, by a step of about 0.16 eV for each such atom, so HSE06-D3(BJ)'s values, and any that build on them, are less sure."], "states": {"about": "All of these are r²SCAN+rVV10's, unless a key names another method. An atom's number is its place in the cell, and a bonded neighbour is any atom within about 1.3 times the sum of the covalent radii. Atoms' moments are Hirshfeld's. A slab's gap and edges are those of the whole thin slab at its k-points, surface states and underside included, so they aren't the material's own. Where a molecule has no bound empty level, its LUMO is a state of its box. The dipole is the whole cell's, and is positive where its positive end is on top. Numbers differ from state to state. Positions are those of the reacting atom, its ligands and their bonded neighbours, or of the atoms around a vacancy, with the vacuum along +z.", "each": [{"state": "the starting surface", "formula": "Fe₂₄Cl₄₈", "bonded_neighbours_Å": {"Fe22": "Cl62 2.31, Cl58 2.39, Cl61 2.39, Cl59 2.41, Cl60 2.60"}, "bonds_that_tie_it_to_the_surface_Å": {"Fe22": [2.31, 2.39, 2.39, 2.41, 2.6]}, "bader_charges_e": {"Fe22": 1.3}, "moments_muB": {"cell": 96.0, "Fe22": 3.62, "sizes on the other Fe": "3.60 to 3.62"}, "gap_eV": {"r²SCAN+rVV10": 0.73, "HSE06-D3(BJ)": 3.29}, "band_edges_from_the_vacuum_eV": {"r²SCAN+rVV10": {"highest_filled": -5.53, "lowest_empty": -4.8}, "HSE06-D3(BJ)": {"highest_filled": -7.01, "lowest_empty": -3.72}}, "dipole_e_Å": 0.0, "positions_Å": "Fe22 0.01 0.09 13.73; Cl58 -0.02 -0.10 11.35; Cl59 2.34 -0.48 13.88; Cl60 -0.56 -2.44 13.88; Cl61 0.69 2.32 14.27; Cl62 -2.22 0.36 14.27"}, {"state": "the surface with 1 NH₃ on its Fe atom", "formula": "Fe₂₄NH₃Cl₄₈", "other_starts_relaxed_by_dft_lie_higher_by_eV": [0.58, 0.58], "bonded_neighbours_Å": {"Fe22": "N73 2.14, Cl62 2.38, Cl61 2.44, Cl58 2.47, Cl59 2.53, Cl60 2.61"}, "bonds_that_tie_it_to_the_surface_Å": {"Fe22": [2.38, 2.44, 2.47, 2.53, 2.61]}, "ligands'_bonds_to_metal_atoms_Å": ["NH₃: N73–Fe22 2.14"], "rise_from_its_starting_place_Å": 0.26, "bader_charges_e": {"Fe22": 1.34, "N73": -1.12, "sum over the ligands": 0.11}, "moments_muB": {"cell": 96.0, "Fe22": 3.64, "sizes on the other Fe": "3.59 to 3.62"}, "gap_eV": {"r²SCAN+rVV10": 0.62, "HSE06-D3(BJ)": 3.08}, "dipole_e_Å": 0.62}, {"state": "the surface with 2 NH₃ on its Fe atom", "formula": "Fe₂₄N₂H₆Cl₄₈", "other_starts_relaxed_by_dft_lie_higher_by_eV": [0.0, 0.03, 0.03], "bonded_neighbours_Å": {"Fe22": "N77 2.12, N73 2.14, Cl62 2.42, Cl58 2.53, Cl59 2.56, Cl60 2.59"}, "bonds_that_tie_it_to_the_surface_Å": {"Fe22": [2.42, 2.53, 2.56, 2.59]}, "ligands'_bonds_to_metal_atoms_Å": ["NH₃: N73–Fe22 2.14", "NH₃: N77–Fe22 2.12"], "rise_from_its_starting_place_Å": 0.28, "bader_charges_e": {"Fe22": 1.35, "N73": -1.16, "N77": -1.15, "sum over the ligands": 0.18}, "moments_muB": {"cell": 96.0, "Fe22": 3.64, "sizes on the other Fe": "3.59 to 3.62"}, "gap_eV": {"r²SCAN+rVV10": 0.49, "HSE06-D3(BJ)": 2.94}, "band_edges_from_the_vacuum_eV": {"r²SCAN+rVV10": {"highest_filled": -4.95, "lowest_empty": -4.47}, "HSE06-D3(BJ)": {"highest_filled": -6.42, "lowest_empty": -3.48}}, "dipole_e_Å": 0.25, "positions_Å": "Fe22 -0.09 0.01 14.02; Cl58 -0.04 -0.13 11.49; Cl59 2.41 -0.48 13.87; Cl60 -0.66 -2.51 13.88; Cl62 -2.48 0.33 14.29; N73 0.10 2.14 13.83; H74 -0.83 2.54 13.76; H75 0.61 2.48 13.01; H76 0.55 2.55 14.65; N77 0.20 -0.31 16.09; H78 0.88 0.37 16.43; H79 0.58 -1.23 16.26; H80 -0.65 -0.23 16.63"}, {"state": "NH₃", "formula": "NH₃", "bader_charges_e": {"N1": -1.05}}, {"state": "the surface without its Fe atom and 2 Cl", "formula": "Fe₂₃Cl₄₆", "other_starts_relaxed_by_dft_lie_higher_by_eV": [0.99], "bonded_neighbours_Å": {"Cl57": "Fe23 2.36, Fe22 2.37", "Cl58": "Fe21 2.25, Fe22 2.45", "Cl59": "Fe14 2.23, Fe23 2.47", "Fe22": "Cl57 2.37, Cl58 2.45, Cl51 2.47, Cl47 2.47, Cl56 2.51, Cl45 2.57", "Fe23": "Cl57 2.36, Cl54 2.46, Cl51 2.47, Cl59 2.47, Cl43 2.53, Cl49 2.56", "Fe21": "Cl58 2.25, Cl63 2.27, Cl56 2.31, Cl55 2.32", "Fe14": "Cl59 2.23, Cl60 2.28, Cl43 2.31, Cl44 2.35"}, "moments_muB": {"cell": 92.0, "sizes on the other Fe": "3.52 to 3.66"}, "gap_eV": {"r²SCAN+rVV10": 0.65, "HSE06-D3(BJ)": 3.09}, "dipole_e_Å": 0.1, "positions_Å": "Fe14 1.84 9.20 13.54; Fe21 8.32 13.50 13.52; Fe22 7.15 11.31 11.53; Fe23 4.30 9.38 11.49; Cl57 4.81 11.68 11.45; Cl58 7.26 11.57 13.97; Cl59 4.03 9.35 13.95"}, {"state": "FeCl₂(NH₃)₂", "formula": "FeN₂H₆Cl₂", "other_starts_relaxed_by_dft_lie_higher_by_eV": [0.0], "bonded_neighbours_Å": {"Fe1": "N4 2.14, N8 2.15, Cl3 2.22, Cl2 2.22"}, "bader_charges_e": {"Fe1": 1.24, "Cl2": -0.72, "Cl3": -0.71, "N4": -1.11, "N8": -1.11}, "moments_muB": {"molecule": 4.0, "Fe1": 3.54, "Cl2": 0.16, "Cl3": 0.16}, "homo_lumo_gap_eV": {"r²SCAN+rVV10": 1.46, "HSE06-D3(BJ)": 4.21}, "positions_Å": "Fe1 8.90 8.55 7.50; Cl2 10.30 10.23 7.83; Cl3 8.06 7.05 6.10; N4 9.81 7.18 8.87; H5 10.71 6.91 8.48; H6 9.27 6.33 9.00; H7 10.00 7.58 9.78; N8 7.09 9.66 7.82; H9 6.43 9.29 8.49; H10 6.61 9.73 6.93; H11 7.33 10.60 8.11"}, {"state": "FeCl₂", "formula": "FeCl₂", "bonded_neighbours_Å": {"Fe1": "Cl2 2.11, Cl3 2.11"}, "bader_charges_e": {"Fe1": 1.21, "Cl3": -0.6}, "moments_muB": {"molecule": 4.0, "Fe1": 3.66, "Cl2": 0.17, "Cl3": 0.17}}]}, "notes_on_the_results": {"doubts": ["In the surface without its Fe atom and 2 Cl two Fe atoms are only 2.65 Å apart, against 3.41 at the start, so they may have bonded.", "Against the bulk crystal the vacancy costs 0.25 eV in r²SCAN+rVV10 but 1.29 in HSE06-D3(BJ), so its form may be peculiar to the former."]}, "run_times": ["r²SCAN+rVV10 relaxation in our DFT code, with the learned potential PET-MAD choosing the steps, 12 runs (69 to 80 atoms): 390 to 11,609 s each on 16 vCPUs (AMD EPYC, Intel Xeon).", "r²SCAN+rVV10 single point in our DFT code, with a search for lower electronic states, 12 runs (69 to 80 atoms): 267 to 2,917 s each on 16 vCPUs (AMD EPYC, Intel Xeon, Intel Xeon 6975P-C).", "search for low forms with the learned potential PET-MAD and D3(BJ), 7 runs (69 to 80 atoms): 350 to 1,392 s each on 16 vCPUs (AMD EPYC, Intel Xeon).", "search for low forms with the learned potential PET-MAD and D3(BJ) (72 atoms): 801 s on 32 vCPUs (Intel Xeon).", "rev-vdW-DF2 single point in our DFT code, with a search for lower electronic states, 5 runs (69 to 80 atoms): 114 to 418 s each on 16 vCPUs (AMD EPYC, AMD EPYC 9755, Intel Xeon).", "RPBE single point in our DFT code, with a search for lower electronic states, 5 runs (69 to 80 atoms): 156 to 439 s each on 16 vCPUs (AMD EPYC, Intel Xeon, Intel Xeon 6975P-C).", "HSE06-D3(BJ) single point in our DFT code, with a search for lower electronic states, 3 runs (69 to 72 atoms): 55 to 69 s each on one H200.", "anneals by molecular dynamics, and relaxations with a learned potential, and not DFT, 4 runs (69 to 80 atoms): 78 to 119 s each on one shared H100.", "HSE06-D3(BJ) single point in our DFT code, with a search for lower electronic states, 2 runs (76 to 80 atoms): 74 to 82 s each on one H100.", "search for a molecule's low forms with the learned potential OrbMol-v2, 3 runs (3 to 11 atoms): 17 to 39 s each on 8 vCPUs (AMD EPYC).", "r²SCAN+rVV10 relaxation of a molecule in our DFT code, with the learned potential OrbMol-v2 choosing the steps, 4 runs (3 to 11 atoms): 15 to 377 s each on 16 vCPUs (AMD EPYC, Intel Xeon).", "r²SCAN+rVV10 single point of a molecule in our DFT code, with a search for lower electronic states, 2 runs (3 to 4 atoms): 36 to 71 s each on 8 vCPUs (AMD EPYC).", "rev-vdW-DF2 single point of a molecule in our DFT code, with a search for lower electronic states, 2 runs (3 to 4 atoms): 23 to 40 s each on 8 vCPUs (AMD EPYC).", "RPBE single point of a molecule in our DFT code, with a search for lower electronic states, 2 runs (3 to 4 atoms): 12 to 18 s each on 8 vCPUs (AMD EPYC).", "HSE06-D3(BJ) single point of a molecule in our DFT code, with a search for lower electronic states (4 atoms): 23 s on 8 vCPUs (AMD EPYC).", "ωB97M-V single point of a molecule in our DFT code, with a search for lower electronic states (4 atoms): 68 s on 8 vCPUs (AMD EPYC).", "r²SCAN+rVV10 single point of a molecule in our DFT code, with a search for lower electronic states, 2 runs (11 atoms): 67 to 113 s each on 16 vCPUs (AMD EPYC, Intel Xeon 6975P-C).", "rev-vdW-DF2 single point of a molecule in our DFT code, with a search for lower electronic states (11 atoms): 61 s on 16 vCPUs (AMD EPYC 9755).", "RPBE single point of a molecule in our DFT code, with a search for lower electronic states (11 atoms): 25 s on 16 vCPUs (Intel Xeon 6975P-C).", "HSE06-D3(BJ) single point of a molecule in our DFT code, with a search for lower electronic states (11 atoms): 14 s on one H100.", "ωB97M-V single point of a molecule in our DFT code, with a search for lower electronic states, 2 runs (3 to 11 atoms): 23 to 29 s each on one H100.", "HSE06-D3(BJ) single point of a molecule in our DFT code, with a search for lower electronic states (3 atoms): 13 s on one H200.", "r²SCAN+rVV10 single point of the bulk crystal in our DFT code, with a search for lower electronic states (3 atoms): 26 s on 16 vCPUs (AMD EPYC).", "rev-vdW-DF2 single point of the bulk crystal in our DFT code, with a search for lower electronic states (3 atoms): 12 s on 16 vCPUs (AMD EPYC).", "RPBE single point of the bulk crystal in our DFT code, with a search for lower electronic states (3 atoms): 18 s on 16 vCPUs (AMD EPYC).", "HSE06-D3(BJ) single point of the bulk crystal in our DFT code, with a search for lower electronic states (3 atoms): 410 s on 16 vCPUs (AMD EPYC)."]}